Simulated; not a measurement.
{"formula": "Sr4LaMn5O13", "space_group": "P2/m", "property": "electric field gradients and quadrupole couplings", "method": {"name": "r²SCAN+U (U = 1.7 eV on Mn)", "program": "dft", "known_error": "In our tests on 74 crystals, none a known magnet or with a U, 83 quadrupole couplings lay typically 10% from the measured ones, but small ones can be far off, and in four salts with nearly degenerate d orbitals Fe's Mössbauer splittings were mostly 1.6 to 3 times too large."}, "notes": ["The gradients are for atoms at rest. Vzz is the tensor's principal value of largest size. A coupling is the size of eQVzz/h, for the isotope's tabulated quadrupole moment Q (Stone, IAEA, INDC(NDS)-0833, 2021). A site's number counts its element's sites in the structure's order.", "The gradients are those of the magnetic state, whose order, uneven filling of the orbitals or slight distortion can give a site a gradient or an asymmetry that the structure's symmetry forbids. Where it makes a site's atoms differ, the largest is given. An NQR line leaves out the hyperfine field of that order, which would split it.", "The remaining notes are on the crystal's structure and ground state.", "In our tests on oxides, the gap in r²SCAN with a U missed measured ones by 0.5 eV on average, and was about as often too wide as too narrow.", "r²SCAN+U can choose the wrong magnetic order, or give one to a crystal that really has none.", "With a U, an order of the d orbitals can distort a crystal far more than it really does."], "caution": "Some of these results are doubtful; see the notes after them.", "values": {"sites": {"Sr1": {"Vzz_1e21_V_per_m2": -4.14, "asymmetry": 0.89, "isotope": "87Sr", "quadrupole_coupling_size_MHz": 30.5, "highest_NQR_line_MHz": 4.74}, "Sr2": {"Vzz_1e21_V_per_m2": 4.22, "asymmetry": 0.79, "isotope": "87Sr", "quadrupole_coupling_size_MHz": 31.1, "highest_NQR_line_MHz": 4.91}, "La": {"Vzz_1e21_V_per_m2": 7.46, "asymmetry": 0.7, "isotope": "139La", "quadrupole_coupling_size_MHz": 37.2, "highest_NQR_line_MHz": 7.55}, "Mn1": {"Vzz_1e21_V_per_m2": -3.81, "asymmetry": 0.02, "Vzz_axis": "at 90° to its shortest bond (to O)", "isotope": "55Mn", "quadrupole_coupling_size_MHz": 30.4, "highest_NQR_line_MHz": 9.13}, "Mn2": {"Vzz_1e21_V_per_m2": 1.82, "asymmetry": 0.07, "Vzz_axis": "towards a neighbouring O", "isotope": "55Mn", "quadrupole_coupling_size_MHz": 14.5, "highest_NQR_line_MHz": 4.36}, "Mn3": {"Vzz_1e21_V_per_m2": 3.4, "asymmetry": 0.49, "Vzz_axis": "towards a neighbouring O", "isotope": "55Mn", "quadrupole_coupling_size_MHz": 27.1, "highest_NQR_line_MHz": 7.8}, "O1": {"Vzz_1e21_V_per_m2": 9.07, "asymmetry": 0.27, "isotope": "17O", "quadrupole_coupling_size_MHz": 5.61, "highest_NQR_line_MHz": 1.66}, "O2": {"Vzz_1e21_V_per_m2": 7.7, "asymmetry": 0.8, "isotope": "17O", "quadrupole_coupling_size_MHz": 4.77, "highest_NQR_line_MHz": 1.3}, "O3": {"Vzz_1e21_V_per_m2": 7.37, "asymmetry": 0.74, "isotope": "17O", "quadrupole_coupling_size_MHz": 4.56, "highest_NQR_line_MHz": 1.26}, "O4": {"Vzz_1e21_V_per_m2": 7.22, "asymmetry": 0.29, "isotope": "17O", "quadrupole_coupling_size_MHz": 4.47, "highest_NQR_line_MHz": 1.32}, "O5": {"Vzz_1e21_V_per_m2": 5.47, "asymmetry": 0.32, "isotope": "17O", "quadrupole_coupling_size_MHz": 3.39, "highest_NQR_line_MHz": 0.996}, "O6": {"Vzz_1e21_V_per_m2": 8.0, "asymmetry": 0.58, "isotope": "17O", "quadrupole_coupling_size_MHz": 4.95, "highest_NQR_line_MHz": 1.41}, "O7": {"Vzz_1e21_V_per_m2": 7.18, "asymmetry": 0.46, "isotope": "17O", "quadrupole_coupling_size_MHz": 4.44, "highest_NQR_line_MHz": 1.28}}}, "structure": {"cell": {"a": 8.631, "b": 3.81, "c": 8.735, "beta": 91.47}, "sites": [["Sr", "2m", 0.2242, 0, 0.6221], ["Sr", "2m", 0.381, 0, 0.2228], ["La", "1a", 0, 0, 0], ["Mn", "1h", 0.5, 0.5, 0.5], ["Mn", "2n", 0.0945, 0.5, 0.312], ["Mn", "2n", 0.3086, 0.5, 0.912], ["O", "1g", 0.5, 0, 0.5], ["O", "2m", 0.0811, 0, 0.3288], ["O", "2m", 0.3171, 0, 0.9279], ["O", "2n", 0.0982, 0.5, 0.7937], ["O", "2n", 0.1937, 0.5, 0.0991], ["O", "2n", 0.2842, 0.5, 0.4307], ["O", "2n", 0.4275, 0.5, 0.7362]], "relaxed_in": "r²SCAN+U (U = 1.7 eV on Mn)", "starting_structure": "a calculated one from the Materials Project"}, "ground_state": {"method": "r²SCAN+U", "program": "dft", "energy_above_hull_meV_per_atom": 14, "magnetic_order": "antiferromagnetic", "kind_of_order_is_decided_in_this_method": false}, "notes_on_the_results": {"notes": ["By Löwdin's projections, Mn1's d orbitals hold 5.04 electrons, and dxy + dx²−y² − (dxz + dyz)/2 − dz² is −0.41, with z along the axis of Vzz; Mn2's d orbitals hold 5.09 electrons, and dxy + dx²−y² − (dxz + dyz)/2 − dz² is −0.32, with z along the axis of Vzz; Mn3's d orbitals hold 5.09 electrons, and dxy + dx²−y² − (dxz + dyz)/2 − dz² is −0.30, with z along the axis of Vzz. These counts move charge from anions to cations, so they compare only between sites with like neighbours, and to about 0.03 electron. A positive imbalance makes Vzz more positive, but uneven p orbitals, which aren't counted, often outweigh it.", "Where the asymmetry is near 1, Vzz's sign and axis say little.", "The remaining notes are on the crystal's structure and ground state.", "The crystal's relaxation began in space group P4_2/m with 46 atoms in the primitive cell, and didn't keep that symmetry.", "Against the structure on which the magnetic orders were first compared, the lowest one's relaxation strains the crystal by up to 1.5% and shifts atoms by up to 0.10 Å.", "The magnetic order is in doubt, since the runs that ranked the orders may have filled the orbitals differently.", "The electrons with a U may settle in several states, and this is the lowest that a search found in this cell."]}, "run_times": {"this_property": ["r²SCAN+U single point with electric field gradients (92 atoms, 45 k-points, spin-polarised): 3.3 min on 16 vCPUs (Intel Xeon).", "r²SCAN+U single point (92 atoms, 45 k-points, spin-polarised): 6.7 min on 16 vCPUs (Intel Xeon).", "Together these used 2.7 vCPU-hours."]}}